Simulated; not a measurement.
{"material": "P6/mmm YSi₂(10-11) on Fm-3m Pd(110)", "family": "joints between two conductors", "design": {"substrate": "Pd", "film": "YSi2 P6/mmm", "fit": 1}, "method": "One abrupt interface between two stoichiometric slabs in vacuum, at 0 K, with the film strained to the substrate. Indices are on the axes of each space group's standard setting. Each crystal was relaxed beforehand in r²SCAN+rVV10 in VASP. The learned potential PET-MAD ranked its faces and endings, and with D3 chose the arrangement, and but for magnetic metals and some other magnets set the film's thinning and inner displacements and each slab's far face, which DFT holds as they are. r²SCAN+rVV10 in our DFT code (PAW, 480 eV, dipole correction) relaxed up to 6 Å on each side of the interface, and the same atoms of each slab alone, for up to three pairs of endings. The values are those of the pair with the highest work of separation less the cost of its two cuts, which is the potential's less what the bare slabs gain in DFT.", "check_against_measurements": {"summary": "The works were compared with published values for 30 pairs. The 6 pairs of solid elements, whose values rest on estimated surface energies, were 0.27 J/m² off (root mean square), but the 24 of a metal on a carbide, nitride or boride, mostly measured as liquid drops and then raised by 28% (the median by which the solid metals' calculated surface energies exceed their liquids' measured surface tensions), were 1.3 J/m² too high on average, and their differences hardly beat predicting none (1.15 against 1.26 J/m²). The work functions of 41 faces, nearly all of elements, were 0.31 eV off, and 0.11 eV too low on average. Works between other compounds, and the distance, are unchecked. About a fifth of the library was added after this comparison: most of its magnets, ordered alloys and semimetals, every crystal of over 24 atoms, and those with Pr, Nd or a noble gas.", "properties": {"work of separation": {"bar": "missed, with an error in a change of 1.18 J/m², against a bar of 0.45 and 1.44 for predicting no change", "least_change_taken_as_resolved": "1.45 J/m²"}, "contact potential": {"bar": "missed, with an error in a change of 0.41 eV, against a bar of 0.30 and 0.82 for predicting no change", "least_change_taken_as_resolved": "0.45 eV"}}}, "warnings": ["Nothing tests whether the two crystals would react, or whether this interface could be grown. Other faces, endings or oxygen contents can give very different values."], "caution": "Some of these results are doubtful; see the notes after them.", "substrate": {"formula": "Pd", "space_group": "Fm-3m", "lattice_lengths_A": [3.897, 3.897, 3.897], "face": "(110)", "cells_in_the_ending": 1, "outer_planes_before_relaxing": "Pd, Pd at 1.4 Å, Pd at 2.8 Å", "bare_work_function_eV": 4.86}, "film": {"formula": "YSi2", "space_group": "P6/mmm", "lattice_lengths_A": [4.067, 4.067, 3.975], "face": "(10-11)", "cells_in_the_ending": 1, "outer_planes_before_relaxing": "Si, Y at 0.4 Å, Si at 0.9 Å, Si at 2.6 Å", "note": "The lattice lengths are the unstrained crystal's, and the bare levels the strained film's.", "bare_work_function_eV": 4.13}, "fit": "2 cells of YSi₂(10-11) on 4 of Pd(110), with [11-2-3] along [1-10], in 43.0 Å² and 66 atoms; the film is strained by +2.6% and −3.1% in the plane and +0.2% along its normal", "values": {"work_of_separation_J_per_m2": 4.24, "shortest_distance_across_A": 2.25, "contact_potential_eV": -0.74}, "standard_errors": {}, "definitions": {"work_of_separation_J_per_m2": "The energy to part the interface into two relaxed slabs, with the film still strained.", "shortest_distance_across_A": "The shortest distance between an atom of the substrate and one of the film.", "contact_potential_eV": "The film's work function less the substrate's, on the bare faces that join."}, "search": ["the learned potential PET-MAD, with D3's dispersion, relaxed 32 placings, and has a work of separation of 4.46 J/m² for this one", "YSi₂ ends, before relaxing and in one cell of its face, in Si, Y at 0.4 Å, Si at 0.9 Å, Si at 2.6 Å"], "other_endings": [], "bonding": "shortest distance across 2.25 Å (Si–Pd, the film's atom first); contacts within 1.17 times their covalent radii and 0.7 Å of both atoms' shortest: Si–Pd 30.3 per nm² at 2.25–2.85 Å, Y–Pd 16.3 per nm² at 2.80–3.41 Å", "structure": {"cell_A": [[-5.512, 0.0, 0.0], [-2.756, -7.794, 0.0], [0.0, 0.0, 38.4]], "symbols": "Pd Pd Pd Pd Pd Pd Pd Pd Pd Pd Pd Pd Pd Pd Pd Pd Pd Pd Pd Pd Pd Pd Pd Pd Pd Pd Pd Pd Pd Pd Pd Pd Pd Pd Pd Pd Si Y Si Si Y Si Si Y Si Si Y Si Si Y Si Si Y Si Si Y Si Si Y Si Si Y Si Si Y Si", "substrate_atoms": 36, "positions_from_the_learned_potential_A": [[-5.5, -3.9, 7.22], [-4.13, -1.95, 8.49], [-5.51, -3.9, 9.9], [-4.13, -1.95, 11.27], [-5.51, -3.9, 12.62], [-4.13, -1.95, 13.97], [-5.53, -3.9, 15.38], [-4.1, -1.92, 16.64], [-5.54, -3.94, 18.23], [-2.75, -3.9, 7.22], [-1.37, -1.95, 8.49], [-2.75, -3.9, 9.9], [-1.38, -1.95, 11.27], [-2.76, -3.9, 12.62], [-1.38, -1.95, 14.02], [-2.73, -3.9, 15.4], [-1.36, -1.96, 16.86], [-2.75, -3.92, 18.29], [-2.75, -0.0, 7.22], [-4.13, -5.84, 8.49], [-5.51, -7.79, 9.9], [-4.13, -5.84, 11.27], [-5.51, -7.79, 12.62], [-4.13, -5.84, 13.97], [-5.51, -7.79, 15.37], [-4.16, -5.85, 16.67], [-2.78, -0.02, 18.28], [-5.5, -0.0, 7.22], [-6.88, -5.84, 8.49], [-8.26, -7.79, 9.9], [-6.89, -5.84, 11.27], [-2.76, -7.79, 12.62], [-6.89, -5.85, 14.01], [-2.76, -7.79, 15.38], [-6.92, -5.86, 16.84], [-5.48, -0.04, 18.31], [-4.72, -4.93, 31.18], [-7.56, -6.04, 30.48], [-4.82, -7.18, 30.35], [-1.94, -3.83, 28.4], [-4.73, -4.97, 27.99], [-7.48, -6.06, 27.57], [-3.38, -6.72, 25.81], [-2.01, -3.93, 25.38], [-4.77, -5.04, 24.95], [-6.17, -5.63, 23.17], [-3.37, -6.77, 22.81], [-2.14, -4.02, 22.27], [-3.95, -4.21, 20.43], [-1.73, -1.86, 20.18], [-4.03, -6.02, 18.94], [-0.59, -1.03, 31.18], [-3.42, -2.14, 30.48], [-6.19, -3.28, 30.35], [-6.07, -7.72, 28.4], [-0.6, -1.08, 27.99], [-3.35, -2.16, 27.57], [-4.76, -2.83, 25.81], [-3.39, -0.04, 25.38], [-0.64, -1.14, 24.95], [-2.03, -1.83, 23.21], [-4.8, -2.81, 22.82], [-3.28, -0.06, 22.32], [-4.74, -0.6, 20.62], [-6.64, -5.66, 20.12], [-4.29, -2.12, 18.88]], "relaxed_positions_A": [[-5.5, -3.9, 7.22], [-4.13, -1.95, 8.49], [-5.51, -3.9, 9.9], [-4.13, -1.95, 11.27], [-5.51, -3.9, 12.62], [-4.14, -1.95, 13.98], [-5.52, -3.9, 15.38], [-4.1, -1.93, 16.67], [-5.52, -3.95, 18.22], [-2.75, -3.9, 7.22], [-1.37, -1.95, 8.49], [-2.75, -3.9, 9.9], [-1.38, -1.95, 11.27], [-2.76, -3.9, 12.62], [-1.38, -1.95, 14.04], [-2.74, -3.9, 15.4], [-1.35, -1.96, 16.89], [-2.74, -3.91, 18.34], [-2.75, -0.0, 7.22], [-4.13, -5.84, 8.49], [-5.51, -7.79, 9.9], [-4.13, -5.84, 11.27], [-5.51, -7.79, 12.62], [-4.13, -5.85, 13.98], [-5.51, -7.79, 15.38], [-4.15, -5.86, 16.68], [-2.75, 0.01, 18.28], [-5.5, -0.0, 7.22], [-6.88, -5.84, 8.49], [-8.26, -7.79, 9.9], [-6.89, -5.84, 11.27], [-2.76, -7.79, 12.62], [-6.89, -5.84, 14.03], [-2.76, -7.8, 15.39], [-6.92, -5.84, 16.85], [-5.46, -0.03, 18.34], [-4.79, -4.94, 31.24], [-7.62, -6.05, 30.54], [-4.88, -7.18, 30.41], [-2.0, -3.83, 28.46], [-4.79, -4.98, 28.05], [-7.55, -6.06, 27.62], [-3.44, -6.73, 25.87], [-2.07, -3.94, 25.44], [-4.84, -5.04, 25.01], [-6.19, -5.63, 23.23], [-3.41, -6.74, 22.89], [-2.14, -4.0, 22.32], [-3.86, -4.25, 20.52], [-1.78, -1.81, 20.27], [-3.98, -6.0, 18.93], [-0.65, -1.04, 31.24], [-3.49, -2.15, 30.54], [-6.26, -3.29, 30.41], [-6.13, -7.73, 28.46], [-0.66, -1.08, 28.05], [-3.41, -2.16, 27.62], [-4.82, -2.83, 25.87], [-3.45, -0.04, 25.44], [-0.7, -1.15, 25.01], [-2.06, -1.81, 23.27], [-4.82, -2.81, 22.88], [-3.32, -0.05, 22.37], [-4.77, -0.58, 20.66], [-6.53, -5.63, 20.22], [-4.3, -2.11, 18.91]], "largest_force_eV_per_A": 0.02}, "notes_on_the_results": {"known_limit": "The crystals have begun to react or mix, which the values include, where atoms have lost at least half of their shortest bonds to their own crystal and are bonded to the other: 1 Si of YSi₂ (from Si to Pd).", "warnings": ["The joined cell has rearranged, moving an atom of Si in YSi₂ by 1.3 Å, and another search could end elsewhere."]}, "run_times": ["structure search with the learned potential PET-MAD and D3 (66 atoms): 110 s on 16 vCPUs (AMD EPYC).", "r²SCAN+rVV10 relaxation of a slab in our DFT code, 3 runs (30 to 66 atoms): 48 to 107 s each on 16 vCPUs (AMD EPYC, Intel Xeon).", "r²SCAN+rVV10 single point of a slab in our DFT code, 3 runs (30 to 66 atoms): 14 to 89 s each on 16 vCPUs (AMD EPYC)."]}